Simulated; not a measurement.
{"formula": "Ti3AlC2", "space_group": "P6_3/mmc", "property": "relaxed structure and ground state", "method": {"name": "PBEsol", "program": "dft", "in_general": "The crystal is relaxed with density functional theory in a plane-wave PAW code, using PBEsol, a GGA functional, with spin. DFT starts from a learned potential's guess (PET-MAD or PET-OMat) where that lies near the starting structure, and from the starting structure too where the guess goes far. A few collinear magnetic orders are tried wherever a moment survives, and the relaxation keeps the starting symmetry unless such an order lowers it. All this is at 0 K, for perfectly ordered crystals, without zero-point energy, spin–orbit coupling, a Hubbard U or long-range dispersion forces."}, "structure": {"cell": {"a": 3.05, "c": 18.502}, "sites": [["Ti", "2a", 0, 0, 0], ["Ti", "4f", "1/3", "2/3", 0.1269], ["Al", "2b", 0, 0, 0.25], ["C", "4f", "1/3", "2/3", 0.5692]], "relaxed_in": "PBEsol", "starting_structure": "a calculated one from the Materials Project", "before_relaxation": {"space_group": "P6_3/mmc", "cell": {"a": 3.072, "c": 18.624}, "sites": [["Ti", "2a", 0, 0, 0], ["Ti", "4f", "1/3", "2/3", 0.1274], ["Al", "2b", 0, 0, 0.25], ["C", "4f", "1/3", "2/3", 0.5695]]}}, "values": {"volume_Å3_per_atom": 12.43, "density_g_per_cm3": 4.33, "formation_energy_eV_per_atom": -0.831, "band_gap_eV": 0.0, "magnetic_order": "none"}, "notes_on_the_results": {"notes": ["Relaxed Ti₃AlC₂: space group P6_3/mmc, 12 atoms in the primitive cell, 12.43 Å³ per atom, 4.33 g/cm³", "Neighbours: Ti1 has 6 C at 2.18 Å and 12 Ti (6 at 2.93 and 6 at 3.05 Å) [TiC₆ octahedron]. Ti2 has 3 C at 2.06 Å, 3 Al at 2.88 Å and 9 Ti (3 at 2.93 and 6 at 3.05 Å). Al has 6 Ti at 2.88 Å and 6 Al at 3.05 Å [anticuboctahedron]. C has 6 Ti (3 at 2.06 and 3 at 2.18 Å) [CTi₆ octahedron, angles 88 to 96°].", "Formation energy: −0.831 eV per atom, from ω-Ti (space group P6/mmm; PBEsol puts this form 14 meV per atom lower than hcp Ti), fcc Al (space group Fm-3m) and graphite (space group P6_3/mmc).", "Magnetism: no moments. No lower state came from starting with parallel spins.", "Band gap (PBEsol): none, so it is a metal. Its electrons could fill whole bands, but these overlap the next by at least 1.67 eV. The density of states at the Fermi level, averaged over about 0.1 eV, is 0.30 per eV per atom."]}, "run_times": {"this_calculation": ["PBEsol single point, 5 runs (12 atoms): from 13 s (288 k-points, light settings) to 21 s (128 k-points, spin-polarised) on 4 vCPUs (Intel Xeon), summing to 82 s.", "PBEsol relaxation (12 atoms, 288 k-points, 6 steps): 19 s on 4 vCPUs (Intel Xeon).", "PBEsol single point with band energies (12 atoms, 507 k-points, bands at 153 k-points): 38 s on 4 vCPUs (Intel Xeon).", "Together these used 9.3 vCPU-minutes."]}}